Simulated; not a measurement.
{"formula": "LiCo(CO3)(PO4)", "space_group": "P2_1", "property": "band gap", "method": {"name": "HSE06, without phonons or spin–orbit coupling", "program": "dft", "known_error": "In our tests on 44 magnetic insulators of 3d metals, HSE06 missed the measured gap, mostly an edge of absorption, by 0.7 eV on average, and was usually too wide."}, "notes": ["Whether the gap is direct is judged in the zone of the magnetic cell, which is twice as large as the crystal's primitive cell and folds its bands.", "Excitations within a partly filled d shell can absorb light far below this gap.", "The remaining notes are on the crystal's structure and ground state.", "r²SCAN+U can choose the wrong magnetic order, or give one to a crystal that really has none."], "structure": {"cell": {"a": 4.917, "b": 6.012, "c": 8.452, "beta": 93.79}, "sites": [["Li", "2a", 0.2216, 0, 0.276], ["Co", "2a", 0.2069, 0.2502, 0.8325], ["C", "2a", 0.2806, 0.2496, 0.5643], ["P", "2a", 0.2814, 0.7553, 0.9269], ["O", "2a", 0.0412, 0.2547, 0.623], ["O", "2a", 0.1407, 0.7651, 0.0824], ["O", "2a", 0.1815, 0.5593, 0.8201], ["O", "2a", 0.2067, 0.9507, 0.8141], ["O", "2a", 0.3277, 0.2261, 0.4259], ["O", "2a", 0.4089, 0.2401, 0.035], ["O", "2a", 0.4692, 0.2661, 0.683]], "relaxed_in": "r²SCAN+U (U = 2.3 eV on Co)", "starting_structure": "a calculated one from the Materials Project"}, "values": {"band_gap_eV": 2.63, "gap_type": "indirect", "least_direct_gap_eV": 2.68, "sizes_of_the_largest_moments_within_atomic_spheres_μB": {"Co": 1.12}}, "ground_state": {"method": "r²SCAN+U", "program": "dft", "energy_above_hull_meV_per_atom": 109, "band_gap_eV": 1.43, "magnetic_order": "antiferromagnetic"}, "run_times": {"this_property": ["HSE06 single point with band energies (44 atoms, 20 k-points, bands at 9 k-points, spin-polarised): 3.8 min on 32 vCPUs (Intel Xeon)."]}}